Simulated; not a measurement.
{"fragment": "Br", "formula": "Br", "covered_by": "Si*, 16 in the cell, or 11.8 a nm²", "face": "Mo₃Si(110)", "about": "Part of a network of reactions for the thermal atomic layer deposition of Mo3Si on itself. The slab was cut from the crystal at rev-vdW-DF2's lattice (a = 4.891 Å), and is 6.7 Å thick, with its lowest 44% of atoms held and Si outermost. In rev-vdW-DF2 it had the lowest surface energy of 15 endings of 5 low-index faces that aren't polar, each in its smallest cell, at chemical potentials midway between those of the film's equilibria with its two neighbouring solids. In rev-vdW-DF2's tests of this slab with Cl, CO and an adatom, a finer k-mesh than the energies' moved an energy of adsorption by up to 0.008 eV (0.5%), a wider cell (where the site was the same) by 0.005 eV (0.3%), and more held layers by 0.05 eV (3.1%), where the percentages are of those energies' mean size.", "method": "Plane-wave PAW DFT in our DFT code. rev-vdW-DF2 made the structures and vibrations, from starts that learned potentials proposed, and r²SCAN+rVV10, optB88-vdW and RPBE are single points on those structures. optB88-vdW is close kin to rev-vdW-DF2, so their agreement shows little. RPBE has no dispersion, so it binds large fragments too weakly, to the slab and to each other. A star marks what is adsorbed. Energies are electronic, with no zero-point energy unless they say so. PET-MAD ran with D3 dispersion. The slab is Mo48Si24, with its lowest 32 atoms held, in a cell of 1.35 nm² by 25 Å, with a dipole correction. Its k-mesh is 2×2 shifted for structures and 3×3 shifted for energies, which are extrapolated from a Gaussian smearing of 0.2 eV. Each energy had a search for lower electronic states. rev-vdW-DF2's also tested for a magnet, and the other methods have spin only where it found one. In a bond or a structure the slab's atoms are marked (s) and the layer's (l), and z is from the slab's highest atom under the layer alone. Atoms count as bonded within 1.22 times the sum of their covalent radii plus 0.1 Å, and hollows of different stacking aren't told apart. Wavenumbers are with the slab held still, so by the reduced mass the stretch of a bond to one of its atoms is too low, by up to about half where that atom is much the lighter. The layer is held still too, so the stretch of a heavy atom's bond to one of its light atoms can be several times too low. The layer serves as the surface. Its atoms stay near their places in the lowest arrangement found in which all touch the slab, and none of the slab's moves by over about 1.8 Å. Each energy is taken against that layer alone. Whatever the equation names is added to the whole layer. Whether such a layer would form, or last at a process's temperature, isn't tested here.", "the_layer_alone_in_rev-vdW-DF2": {"copies_by_their_bonds": {"Si to 2 Mo and 2 Si": 10, "Si to 3 Mo and 2 Si": 4, "Si to 1 Mo and 1 Si": 2}, "contacts_of_bonding_length_between_copies": {"Si–Si": 18}}, "known_errors": ["Against 9 binding energies of H, O and small molecules on Ru, Rh and Ir, derived from measurements, the mean absolute error was 0.33 eV (29% of the mean size) in rev-vdW-DF2, 0.49 (43%) in r²SCAN+rVV10, 0.33 (29%) in optB88-vdW and 0.29 (25%) in RPBE. In rev-vdW-DF2, all of them were too strong. RPBE's error is mostly that of NH₃ and two alkanes, which it binds too weakly or not at all. In rev-vdW-DF2, 7 differences between them of over 0.2 eV (0.61 on average) were 25% off, and 100% had the right sign. So rev-vdW-DF2 missed our pass mark (0.2 eV and 25%, with differences under 50% off and 85% right in sign). Trends between faces are barely tested. No measured case had a halogen, a precursor or a large ligand, or was on Mo or a compound.", "That check is of clean faces. Among spectators only two values were checked, water's binding among O on Ru and CO's barrier to burning among O on Rh (with 0.44 of a layer, against the measured 0.5), and the mean absolute error was 0.18 eV (20% of the mean size) in rev-vdW-DF2, 0.33 (37%) in r²SCAN+rVV10, 0.18 (21%) in optB88-vdW and 0.27 (30%) in RPBE. These are too few for a pass.", "A lower arrangement may exist. A fragment that is no step's reactant has seldom had such a start.", "Of 161 random states and tops on covered faces, a search twice as long from another seed found one lower by over 0.1 eV for 29 (18%), by 1.12 eV at most, and only a higher one for 25. It found one for 1 of the 2 that had none.", "In 14 random cases with no spin in the narrower cells, VASP's r²SCAN+rVV10 gave the saddles' heights over their two ends within 0.008 eV of this program's on average (1.0% of their mean size), and 0.04 eV at worst."], "search": "The learned potential PET-MAD relaxed 32 starts. Another learned potential relaxed the lowest again, with more starts. DFT relaxed 3 of the proposed structures.", "reaction": "Br(g) → Br*", "its_energy_eV": {"covered": {"rev-vdW-DF2": -3.06, "r²SCAN+rVV10": -3.17, "optB88-vdW": -2.97, "RPBE": -2.71, "range": "0.46 eV, 15% of their mean size (0.20 eV without RPBE)", "signs": "agree"}, "clean": {"rev-vdW-DF2": -2.94, "r²SCAN+rVV10": -2.97, "optB88-vdW": -2.93, "RPBE": -2.44}}, "rise_from_the_clean_face_eV": {"rev-vdW-DF2": -0.12, "r²SCAN+rVV10": -0.2, "optB88-vdW": -0.05, "RPBE": -0.27, "range": "0.22 eV, 138% of their mean size (0.15 eV without RPBE)", "signs": "agree"}, "in_rev-vdW-DF2": {"bonded": "Br to 1 Si", "bonded_on_the_clean_face": "Br to 1 Mo and 1 Si", "bonds_to_the_slab_Å": {"Br1–Si(l)": [2.27]}, "bader_charge_e": -0.63, "work_function_eV": {"the_layer_alone": 4.67, "with_it": 4.88}, "structure_Å": "Br1 0.00 0.00 4.36; Si(l) 0.30 -0.69 2.23"}, "doubts": ["Some of these results are doubtful; see the notes after them."], "notes_on_the_results": {"doubts": ["Br* moves distant atoms of the slab or the layer by up to 0.55 Å, so its energy may include a change of the face itself."]}, "run_times": ["a search for a fragment's layers with the learned potential PET-MAD (104 atoms): 2,033 s on 16 vCPUs (AMD EPYC).", "anneals by molecular dynamics, and relaxations with a learned potential, and not DFT (88 atoms): 132 s on one shared H100.", "relaxations with a learned potential, and not DFT, 2 runs (88 to 89 atoms): 1 to 5 s each on one shared H100.", "rev-vdW-DF2 relaxation of a slab in our DFT code, 8 runs (88 to 89 atoms): 68 to 344 s each on 16 vCPUs (AMD EPYC, Intel Xeon).", "rev-vdW-DF2 single point on a slab in our DFT code, with a search for lower electronic states, 4 runs (88 to 89 atoms): 18 to 867 s each on 16 vCPUs (AMD EPYC, Intel Xeon).", "a search for a fragment's poses with the learned potential PET-MAD (89 atoms): 61 s on 16 vCPUs (Intel Xeon).", "r²SCAN+rVV10 single point on a slab in our DFT code, with a search for lower electronic states, 2 runs (88 to 89 atoms): 165 to 313 s each on 16 vCPUs (AMD EPYC, Intel Xeon).", "optB88-vdW single point on a slab in our DFT code, with a search for lower electronic states, 2 runs (88 to 89 atoms): 116 to 128 s each on 16 vCPUs (Intel Xeon).", "RPBE single point on a slab in our DFT code, with a search for lower electronic states, 2 runs (88 to 89 atoms): 44 to 85 s each on 16 vCPUs (Intel Xeon).", "rev-vdW-DF2 force constants of an adsorbate by finite differences in our DFT code (89 atoms): 188 s on 16 vCPUs (Intel Xeon)."]}